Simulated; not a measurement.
{"formula": "CdAlSbS", "space_group": "R3m", "property": "point defect", "of": {"defect": "Mg on Al's site"}, "method": {"name": "HSE06 supercell at one k-point, with the atoms held where r²SCAN+rVV10 left them after a search in PBEsol, and corrected for its size", "program": "VASP 6.6.1, with our DFT code for the band gap and the permittivities, and pydefect 0.10.1 for the correction"}, "notes": ["Charges from +1 to −1 were calculated, in a supercell of 48 atoms whose images lie 11.2 Å apart. There, at one mean-value k-point, away from Γ, VASP relaxed eight defect structures with PBEsol, and then, with r²SCAN+rVV10, the best at each charge that the defect held. A relaxation stops, often at its first step in the second functional, once it is predicted to gain under 4 meV more in the first or 8 meV in the second, and that gain is counted. One that runs out of steps may have up to 50 meV left. The size correction (after Kumagai and Oba) uses a static permittivity of 10.4 to 10.7 by axis.", "Only the nearest neighbours are listed, so longer bonds may be left out.", "The remaining notes are on the crystal's structure and ground state.", "Without spin–orbit coupling, a narrow gap in r²SCAN+rVV10 of a compound of Sb, Te, Hg or Tl can be too wide as well as too narrow.", "With spin–orbit coupling a gap in r²SCAN+rVV10 is usually too narrow, so it needn't be nearer the real one than the gap without."], "caution": "Some of these results are doubtful; see the notes after them.", "structure": {"cell": {"a": 4.267, "c": 20.548}, "sites": [["Cd", "3a", 0, 0, 0], ["Al", "3a", 0, 0, 0.4883], ["Sb", "3a", 0, 0, 0.8657], ["S", "3a", 0, 0, 0.3769]], "relaxed_in": "r²SCAN+rVV10", "starting_structure": "a calculated one, made by putting other elements into a structure from the Materials Project or the Crystallography Open Database and relaxing it with the learned potential PET-OMat"}, "values": {"host_band_gap_eV": 1.05, "stable_charges": [0, -1], "transition_levels": [{"charges": "0/-1", "above_valence_band_eV": null, "below_conduction_band_eV": null}]}, "ground_state": {"method": "r²SCAN+rVV10", "program": "our DFT code", "energy_above_hull_meV_per_atom": 36, "magnetic_order": "none"}, "notes_on_the_results": {"notes": ["VASP then ran HSE06 on two of the defect's structures and on the perfect cell, with the atoms held. Those are the states that were stable in r²SCAN or might become so, and the hybrid hasn't tested any other charge. The valence-band top is the perfect cell's highest level, moved by r²SCAN's step from its k-point to the true top, and the gap of 1.0 eV is HSE06's by our DFT code. These values leave out spin–orbit coupling, which narrows the ground state's gap by 0.20 eV.", "A carrier is widely spread in the hybrid. In so small a cell its exchange with itself and the size correction then make its level too deep, so that isn't settled. In our tests such acceptors came out 0.15 to 0.35 eV deeper than measured.", "As the Fermi level rises through the gap, the defect's charge goes from 0 to −1. (0/−1) isn't settled, and came out 0.18 eV above the valence-band top and 0.87 eV below the conduction-band bottom. No positive state was found to be stable in the gap.", "Counting from the valence-band top, the study from r²SCAN+rVV10's energies, in the same gap, has (0/−1) at 0.06 eV.", "At a charge of −1, it has 1 S at 2.38 Å and 3 Sb at 2.71 Å, where Al had 1 S at 2.29 Å and 3 Sb at 2.62 Å. At a charge of 0, with one unpaired electron and 31% of the atoms' spin on one Sb, it has 1 S at 2.36 Å and 3 Sb at 2.71 to 2.79 Å, where Al had 1 S at 2.29 Å and 3 Sb at 2.62 Å.", "At a charge of 0 a carrier has a wide orbital, which in so small a cell gains up to 0.10 eV too much by exchange with itself, so it may be bound that much less."], "on_the_method": {"known_error": "Only two deep acceptors' levels were checked, which were 0.06 and 0.13 eV deeper than measured."}}, "run_times": {"this_property": ["Our DFT code, r²SCAN single point, 2 runs (4 atoms): 5 s (108 k-points) and 8 s (392 k-points) on 4 vCPUs.", "Our DFT code, r²SCAN single point with band energies, 4 runs (4 atoms, 242 k-points): from 4 s (bands at 12 k-points) to 12 s (bands at 150 k-points) on 4 vCPUs, summing to 28 s.", "Our DFT code, HSE06 single point with band energies (4 atoms, 196 k-points, bands at 1 k-point): 20 s on 16 vCPUs (AMD EPYC 9R45).", "Our DFT code, r²SCAN single point with band energies (4 atoms, 196 k-points, bands at 4 k-points): 3 s on 4 vCPUs (Intel Xeon 6975P-C).", "Our DFT code, r²SCAN DFPT Γ-point phonons, permittivity and Born charges with their ground state (4 atoms, 392 k-points, further k-points of its own for the field's response): 3.9 min on 4 vCPUs (Intel Xeon Platinum 8259CL).", "pydefect, finite-size charge corrections, 8 runs: 2 to 4 s each on 4 vCPUs (AMD EPYC), summing to 25 s.", "Its runs, timed or not, include those on the perfect crystal, and the semilocal search for the defect's structures."]}}